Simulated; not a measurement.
{"formula": "RhGa2Ge", "space_group": "Cmcm", "property": "optical response and colour of a metal", "method": {"name": "r²SCAN", "program": "dft", "known_error": "In our tests on 21 metals, its reflectance near 633 nm missed the measured one by 4 percentage points in the median, but by 19 to 28 in copper, TiN and AuAl₂, and in an earlier test by 38 in VN."}, "notes": ["The spectrum is that of independent particles, without local fields or spin–orbit coupling. The free electrons' damping isn't calculated, but taken as 0.1 eV. The transitions between bands are smeared by 0.1 eV, and their lifetimes, which would smooth peaks and dips, are left out.", "A reflectance is a flat surface's at normal incidence, and the colour is that of its mirror reflection in daylight. They and ε are means over polarisations. The film is free-standing and has that mean ε, and the sunlight is AM1.5G. The sphere is far smaller than the wavelength, and a value for a range is a mean over photon energy.", "The lowest plasmon is taken as the first energy at which ε₁ rises through zero with an ε₂ under 2, or under 5 if that zero is sharp. The strongest peak of energy loss can lie far higher. Over 8 eV ε₁ often grazes zero, so the plasmon can be many eV wide, and another zero could have counted. Its energy hasn't been tested against measurement."], "structure": {"cell": {"a": 3.447, "b": 8.682, "c": 8.591}, "sites": [["Rh", "4c", 0, 0.2211, 0.25], ["Ga", "8f", 0, 0.3629, 0.5382], ["Ge", "4c", 0, 0.9305, 0.25]], "relaxed_in": "r²SCAN", "starting_structure": "a calculated one from the Alexandria database"}, "values": {"unscreened_plasma_energy_of_free_electrons_eV": 3.82, "least_unscreened_plasma_energy_over_polarisations_eV": 2.86, "polarisation_of_plasmon_and_onset": "along a", "lowest_plasmon_eV": 16.92, "interband_onset_eV": null, "reflectance_percent": {"450 nm": 57, "550 nm": 55, "633 nm": 60, "650 nm": 61}, "permittivity_at_633_nm": {"ε1": -1.4, "ε2": 29}, "interband_ε2": {"0.5 eV": 21, "0.75 eV": 28, "1 eV": 38, "1.25 eV": 40, "1.5 eV": 41, "2 eV": 27, "3 eV": 19, "5 eV": 12}, "plasmonic_quality_−ε1/ε2_at_633_nm": 0.05, "colour_CIELAB": {"L*": 80, "a*": 2, "b*": 0, "C*": 2}, "sunlight_absorbed_by_an_opaque_piece_percent": 41, "daylight_through_a_10_nm_film_percent": 17, "width_of_hyperbolic_range_eV": 0.06, "absorption_of_a_small_sphere_in_water_um2_per_um3": {"400 to 700 nm": 11, "700 to 1350 nm": 3.0}, "mean_interband_ε2_from_800_to_2500_nm": 35}, "ground_state": {"method": "r²SCAN", "program": "dft", "energy_above_hull_meV_per_atom": 138, "magnetic_order": "none"}, "notes_on_the_results": {"notes": ["The free electrons' plasma energy is 3.82 eV (4.9 along a, 3.3 along b and 2.9 along c). The plasmon is given for light polarised along a, where the crystal conducts best. That polarisation's ε₁ first rises through zero at 0.78 eV, but with an ε₂ of 30 that is too damped to count as a plasmon. The lowest zero that is sharp, or has little loss, is the plasmon at 16.92 eV.", "Up to 8 eV, the mean ε₂ of the transitions between bands has a local peak of 43 at 1.6 eV. For light polarised along a, the ε₂ of the transitions between bands is already over 1 at 0.3 eV, the lowest energy that is looked at, so no onset is given. A clear window, in which it stays under 1 just above the plasmon, is looked for only where the plasmon lies under 5 eV.", "At 633 nm, by axis, ε is −1.2 + 32i along a, −3.3 + 31i along b and 0.42 + 23i along c. Depending on the polarisation, it reflects 62% along a, 62% along b and 56% along c, a contrast of 6 points.", "The absorption of a small sphere of it in water has no strong, clear peak between 0.5 and 5 eV, but rises to 44 μm² per μm³ by 5 eV. The sphere's plasmon needs ε₁ near −3.5 and a small ε₂.", "From 0.45 eV to 0.51 eV the crystal is hyperbolic: ε₁ is negative for one polarisation and positive for another, and in both larger in size than ε₂. The loss matters least at 0.47 eV, where ε is −56 + 46i along a, 6.4 + 28i along b and 26 + 23i along c. Its lower end is set by the positive ε₁, and just beyond it ε is 21 + 21i along c. Its upper end is set by the negative ε₁, and just beyond it ε is −41 + 42i along a."]}, "run_times": {"this_property": ["r²SCAN single point with independent-particle optics (8 atoms, 450 k-points, 225-point k-mesh for the optics, 107 bands, k·p interpolation between the k-points): 2.0 min on 4 vCPUs (Intel Xeon)."]}}